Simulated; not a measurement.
{"formula": "BaZnTe2O7", "space_group": "Ama2", "property": "elastic stiffness", "method": {"name": "r²SCAN, from the stresses under strains of about 1% with the atoms relaxed, at 0 K", "program": "dft", "known_error": "In our tests of r²SCAN on semiconductors and insulators without moments, the bulk modulus was typically 6% from the measured one (167 crystals), and the shear modulus 4%, mostly too high (57)."}, "notes": ["The constants are the independent ones, in Voigt's notation, with x along a and y in the plane of a and b.", "The first three moduli are a polycrystal's, as Hill's means of Reuss's and Voigt's bounds, and they give the sound speeds and the Debye temperature. The hydrostatic bulk modulus is a single crystal's, in the limit of zero pressure. The minimum conductivity is Cahill's estimate of what vibrations alone would carry in the same solid fully disordered, at high temperature, and isn't the crystal's.", "An elastically stable crystal can still have unstable vibrations.", "The values leave out spin–orbit coupling.", "The remaining notes are on the crystal's structure and ground state.", "The gap of an oxide of Zn, Cd, In or tetravalent Sn in r²SCAN is often half the real one."], "structure": {"cell": {"a": 5.56, "b": 15.405, "c": 7.323}, "sites": [["Ba", "4b", 0.25, 0.2105, 0], ["Zn", "4b", 0.25, 0.1152, 0.4838], ["Te", "4b", 0.25, 0.4223, 0.7385], ["Te", "4b", 0.25, 0.4266, 0.2547], ["O", "4a", 0, 0, 0.1287], ["O", "4b", 0.25, 0.3654, 0.4985], ["O", "4b", 0.25, 0.4841, 0.9669], ["O", "8c", 0.006, 0.1443, 0.6894], ["O", "8c", 0.0061, 0.3442, 0.8092]], "relaxed_in": "r²SCAN", "starting_structure": "a measured one from the Crystallography Open Database"}, "values": {"bulk_modulus_GPa": 88.2, "shear_modulus_GPa": 43.5, "young_modulus_GPa": 112, "poisson_ratio": 0.29, "elastically_stable": true, "elastic_constants_GPa": {"C11": 232, "C12": 53.6, "C13": 59.7, "C22": 100, "C23": 32.6, "C33": 245, "C44": 28.0, "C55": 37.9, "C66": 30.7}, "density_g_per_cm3": 6.03, "hydrostatic_bulk_modulus_GPa": 79.8, "bulk_modulus_bounds_GPa": [79.8, 96.6], "shear_modulus_bounds_GPa": [38.9, 48.1], "universal_anisotropy_index": 1.4, "bulk_over_shear_modulus": 2.03, "young_moduli_along_x_y_z_GPa": [196, 86.4, 225], "linear_compressibilities_along_x_y_z_per_TPa": [1.75, 8.2, 2.57], "longitudinal_sound_speed_km_per_s": 4.92, "transverse_sound_speed_km_per_s": 2.68, "mean_sound_speed_km_per_s": 2.99, "debye_temperature_K": 368, "minimum_lattice_thermal_conductivity_W_per_m_K": 0.97}, "ground_state": {"method": "r²SCAN", "program": "dft", "energy_above_hull_meV_per_atom": 0, "magnetic_order": "none"}, "run_times": {"this_property": ["r²SCAN relaxation in a fixed cell for the elastic constants, 7 runs (22 atoms, 64 k-points): from 23 s (4 steps) to 43 s (7 steps) on 16 vCPUs (AMD EPYC), summing to 4.4 min."]}}